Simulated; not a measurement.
{"formula": "MnB", "space_group": "I4_1/amd", "property": "plasma frequency and Fermi velocity", "method": {"name": "r²SCAN", "program": "The DFT code and BoltzTraP2 26.3.1", "known_error": "In our tests on 28 metals, its plasma frequencies missed the measured ones by 13% in the median and were mostly too high, most of all in the magnets Fe and FeSn, at 1.7 and 2.6 times the measured."}, "notes": ["BoltzTraP2 interpolated the bands from 273 irreducible k-points. The sums over the Fermi surface are at 300 K, without spin–orbit coupling. The plasma frequency is Drude's, unscreened. All electrons are taken to have one mean free path λ, which isn't calculated. Correlations that make electrons heavier are left out.", "These are the figures of the magnetic order that is given, and can change much with that order.", "The remaining notes are on the crystal's structure and ground state.", "r²SCAN can give a metal moments that are too large, or that the real one lacks, and can choose the wrong order."], "values": {"plasma_frequency_eV": 3.37, "rms_fermi_velocity_1e5_m_per_s": 3.63, "resistivity_times_mean_free_path_1e-16_ohm_m2": 16.3, "lowest_plasma_frequency_eV": 3.01, "highest_plasma_frequency_eV": 3.54, "resistivity_times_mean_free_path_along_best_axis_1e-16_ohm_m2": 14.8, "resistivity_times_mean_free_path_along_worst_axis_1e-16_ohm_m2": 20.8, "spin_polarisation_of_current_percent": -4}, "structure": {"origin_choice": 2, "cell": {"a": 2.962, "c": 15.304}, "sites": [["Mn", "8e", 0, 0.25, 0.0723], ["B", "8e", 0, 0.25, 0.2159]], "relaxed_in": "r²SCAN", "starting_structure": "a guess, made by putting other elements into another crystal's structure, and relaxing or resizing it with learned potentials"}, "ground_state": {"method": "r²SCAN", "program": "dft", "energy_above_hull_meV_per_atom": 12, "magnetic_order": "ferromagnetic"}, "notes_on_the_results": {"notes": ["The plasma frequency is 3.54 eV in the ab plane and 3.01 along c, with a root mean square of 3.37.", "The resistivity times λ is 14.8 × 10⁻¹⁶ Ω m² in the ab plane and 20.8 along c, with a harmonic mean of 16.3.", "The mean plasma frequency is 2.33 eV for the majority spin and 2.43 eV for the minority spin, which add in squares. In these sums the two spins have 0.13 and 0.14 states per eV and atom, with root-mean-square velocities of 3.63 and 3.63 × 10⁵ m/s. With one relaxation time, the current's spin polarisation is 4%, in favour of the minority spin.", "The remaining notes are on the crystal's structure and ground state.", "The crystal lies 12 meV per atom above another structure of this formula, a measured one (COD 4003013) in space group Pnma."]}, "run_times": {"this_property": ["r²SCAN single point with band energies, 3 runs (8 atoms, 1,600 k-points, spin-polarised): from 10 s (bands at 106 k-points) to 13 s (bands at 273 k-points) on 16 vCPUs (AMD EPYC), summing to 35 s.", "BoltzTraP2, band interpolation and Boltzmann transport, 2 runs (8 atoms, 10 bands): 4 s (273 irreducible k-points) and 5 s (106 irreducible k-points) on 4 vCPUs (Intel Xeon).", "Together these used 9.9 vCPU-minutes."]}}